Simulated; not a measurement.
{"formula": "Nb5W4", "space_group": "I4/mmm", "property": "relaxed structure and formation energy", "method": {"name": "r²SCAN", "program": "our DFT code", "known_error": "On alloys and other crystals with few anions or none in our tests, it missed measured formation enthalpies by 0.05 eV per atom and volumes by 1.5% on average. Its competing phases and elements may have used one too. Put on one zero, their energies agreed within 0.13 meV per atom in nine of ten, but about one magnetic run in fifty ended in another state."}, "notes": ["A learned potential took the relaxation's first steps, and DFT finished it. No distortion of lower symmetry was looked for, except any that an order of spins or orbitals brings, so the crystal may be unstable against one.", "The values with spin–orbit coupling rest on a further run, with no atom moved. All the others leave it out. In our tests on six compounds, our DFT code and VASP differed by 0.01 eV per atom on average in the coupling's effect on the formation energy.", "The hull is built from a list of measured and predicted phases of these elements, in the same method. Most of those were relaxed by a learned potential and then loosely by DFT, which in a few left the potential's cell as it was.", "In our tests the cohesive energies of 22 transition metals missed by 0.4 eV per atom on average, and a compound carries its elements' errors in proportion.", "The states at the Fermi level are averaged over about 0.1 eV.", "A label such as Nb1 counts that element's sites, in the structure's order.", "The formation energy is relative to bcc Nb and bcc W.", "Our list of phases has no other structure of this formula, so none was compared."], "values": {"formation_energy_eV_per_atom": -0.038, "energy_above_hull_meV_per_atom": 14, "cohesive_energy_eV_per_atom": 7.15, "band_gap_eV": 0.0, "states_at_fermi_level_per_eV_per_atom": 0.7, "unenhanced_sommerfeld_coefficient_mJ_per_K2_per_mol_of_atoms": 1.65, "density_g_per_cm3": 13.06, "volume_Å3_per_atom": 16.95, "magnetic_order": "none", "formation_energy_with_spin_orbit_eV_per_atom": -0.027, "band_gap_with_spin_orbit_eV": 0.0, "states_at_fermi_level_with_spin_orbit_per_eV_per_atom": 0.67, "dimensions_of_bonding": 3, "is_polar": false, "nearest_neighbours_Å": {"W–W": 2.75, "Nb–W": 2.77}, "neighbours": {"Nb1": "8 W at 2.83 Å and 6 Nb (4 at 3.19 and 2 at 3.22 Å)", "Nb2": "6 W (4 at 2.77 and 2 at 3.22 Å) and 8 Nb at 2.87 to 3.35 Å", "W": "6 W (2 at 2.75, 2 at 3.22 and 2 at 3.29 Å) and 8 Nb (4 at 2.77, 2 at 2.83 and 2 at 3.22 Å)"}, "lowest_mixture_of_other_formulas": [{"formula": "NbW", "space_group": "Fd-3m", "share_of_atoms": 0.889, "formation_energy_eV_per_atom": -0.058, "structure_is_from": "OQMD"}, {"formula": "Nb", "share_of_atoms": 0.111}], "energy_above_that_mixture_meV_per_atom": 14}, "structure": {"cell": {"a": 9.732, "c": 3.221}, "sites": [["Nb", "2a", 0, 0, 0], ["Nb", "8i", 0.3278, 0, 0], ["W", "8h", 0.3311, 0.3311, 0]], "relaxed_in": "r²SCAN", "before_relaxation": {"source": "a calculated one from the Alexandria database", "space_group": "I4/mmm", "cell": {"a": 9.77, "c": 3.24}, "sites": [["Nb", "2a", 0, 0, 0], ["Nb", "8i", 0.3286, 0, 0], ["W", "8h", 0.3315, 0.3315, 0]]}}, "notes_on_the_results": {"notes": ["The relaxed crystal is itself among the listed phases, one from Alexandria.", "No lower state came from starting with parallel or opposed spins."]}, "run_times": {"relaxation_and_ground_state": ["The learned potential PET-MAD, first guess at the structure, which DFT may not use (9 atoms): 14 s on 4 vCPUs (AMD EPYC).", "Our DFT code, r²SCAN single point, 10 runs (9 atoms): from 8 s (81 k-points, spin-polarised) to 37 s (375 k-points, spin-polarised, light settings) on 4 vCPUs (AMD EPYC), summing to 2.8 min.", "Our DFT code, r²SCAN single point, 3 runs (18 atoms, 160 k-points, spin-polarised, light settings): 16 to 20 s each on 16 vCPUs, summing to 54 s.", "Our DFT code, r²SCAN relaxation, 2 runs (9 atoms): 7 s (375 k-points, 5 steps) and 10 s (648 k-points, 4 steps) on 16 vCPUs (AMD EPYC).", "Our DFT code, r²SCAN single point with band energies (9 atoms, 375 k-points, bands at 150 k-points): 10 s on 16 vCPUs (AMD EPYC).", "Our DFT code, r²SCAN single point with density of states (9 atoms, 135 k-points, 1,080-point k-mesh for the density of states): 13 s on 4 vCPUs (AMD EPYC).", "Our DFT code, r²SCAN+SOC single point with density of states (9 atoms, 135 k-points, 1,080-point k-mesh for the density of states): 21 s on 16 vCPUs (AMD EPYC).", "Together these used 40 vCPU-minutes."]}}